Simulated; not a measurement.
{"formula": "Y2ZnSe", "space_group": "Cmcm", "property": "relaxed structure and formation energy", "method": {"name": "r²SCAN", "program": "dft", "known_error": "On compounds other than oxides and halides in our tests, it missed measured formation enthalpies by 0.06 eV per atom and volumes by 1.6% on average. Its competing phases and elements may have used any of our builds. Put on one zero, their energies agreed within 0.13 meV per atom in nine of ten, but about one magnetic run in fifty ended in another state."}, "notes": ["A learned potential took the relaxation's first steps, and DFT finished it. No distortion of lower symmetry was looked for, except any that an order of spins or orbitals brings, so the crystal may be unstable against one.", "The hull is built from a list of measured and predicted phases of these elements, in the same method. Most of those were relaxed by a learned potential and then loosely by DFT, which in a few left the potential's cell as it was.", "In our tests the cohesive energies of 22 transition metals missed by 0.4 eV per atom on average, and a compound carries its elements' errors in proportion.", "The states at the Fermi level are averaged over about 0.1 eV.", "A label such as Y1 counts that element's sites, in the structure's order.", "The formation energy is relative to hcp Y (ferromagnetic in r²SCAN, unlike the real metal; the moments lower that metal by about 40 meV per Y atom), hcp Zn and trigonal Se.", "Our list of phases has no other structure of this formula, so none was compared."], "structure": {"cell": {"a": 4.056, "b": 22.697, "c": 4.143}, "sites": [["Y", "4c", 0, 0.0678, 0.25], ["Y", "4c", 0, 0.321, 0.25], ["Zn", "4c", 0, 0.4617, 0.25], ["Se", "4c", 0, 0.1936, 0.25]], "relaxed_in": "r²SCAN", "before_relaxation": {"source": "a calculated one from the Alexandria database", "space_group": "Cmcm", "cell": {"a": 4.023, "b": 22.8, "c": 4.204}, "sites": [["Y", "4c", 0, 0.0684, 0.25], ["Y", "4c", 0, 0.3203, 0.25], ["Zn", "4c", 0, 0.4612, 0.25], ["Se", "4c", 0, 0.1937, 0.25]]}}, "values": {"formation_energy_eV_per_atom": -1.23, "energy_above_hull_meV_per_atom": 0, "cohesive_energy_eV_per_atom": 4.29, "band_gap_eV": 0.0, "states_at_fermi_level_per_eV_per_atom": 0.64, "unenhanced_sommerfeld_coefficient_mJ_per_K2_per_mol_of_atoms": 1.51, "density_g_per_cm3": 5.61, "volume_Å3_per_atom": 23.84, "magnetic_order": "none", "dimensions_of_bonding": 3, "is_polar": false, "nearest_neighbours_Å": {"Zn–Zn": 2.71, "Y–Se": 2.86}, "neighbours": {"Y1": "1 Se at 2.86 Å and 6 Zn (4 at 2.98 and 2 at 3.15 Å)", "Y2": "5 Se (1 at 2.89 and 4 at 2.92 Å) and 1 Zn at 3.19 Å", "Zn": "2 Zn at 2.71 Å and 7 Y (4 at 2.98, 2 at 3.15 and 1 at 3.19 Å)", "Se": "6 Y (1 at 2.86, 1 at 2.89 and 4 at 2.92 Å) [SeY₆ octahedron, angles 83 to 97°]"}, "shortest_distances_of_other_pairs_Å": {"Y–Y": 3.71}, "lowest_mixture_of_other_formulas": [{"formula": "Y6ZnSe5", "space_group": "C2/m", "share_of_atoms": 0.6, "formation_energy_eV_per_atom": -1.788, "structure_is_from": "Alexandria"}, {"formula": "YZn", "space_group": "Pm-3m", "share_of_atoms": 0.4, "formation_energy_eV_per_atom": -0.385, "structure_is_from": "the Materials Project"}], "energy_above_that_mixture_meV_per_atom": -3}, "notes_on_the_results": {"notes": ["Through its 1 Se, Y1 shares corners with 5 Y (Y–Se–Y 83 to 180°). Through its 5 Se, Y2 shares edges with 8 Y, and corners with 9 Y (Y–Se–Y 83 to 180°). That count leaves out Zn.", "The relaxed crystal is itself among the listed phases, one from Alexandria.", "Weak moments appear on a coarse mesh of k-points, but the finest leaves only a net 0.23 μB in its cell of 8 atoms, which counts as a trace."]}, "run_times": {"relaxation_and_ground_state": ["The learned potential PET-MAD, first guess at the structure, which DFT may not use (8 atoms): 9 s on 4 vCPUs (Intel Xeon).", "r²SCAN single point, 8 runs (8 atoms): from 10 s (243 k-points, light settings) to 59 s (243 k-points, spin-polarised, light settings) on 4 vCPUs (AMD EPYC), summing to 3.4 min.", "r²SCAN single point, 5 runs (spin-polarised): from 23 s (8 atoms, 480 k-points) to 81 s (16 atoms, 144 k-points, light settings) on 16 vCPUs (AMD EPYC), summing to 4.2 min.", "r²SCAN relaxation, 2 runs (8 atoms, spin-polarised): 30 s (243 k-points, 6 steps) and 52 s (480 k-points, 5 steps) on 16 vCPUs (AMD EPYC).", "r²SCAN single point with band energies (8 atoms, 240 k-points, bands at 254 k-points): 14 s on 16 vCPUs (AMD EPYC).", "Together these used 1.8 vCPU-hours."]}}